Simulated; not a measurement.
{"formula": "BaMgPtZn2", "space_group": "Imm2", "property": "relaxed structure and formation energy", "method": {"name": "r²SCAN", "program": "our DFT code", "known_error": "On alloys and other crystals with few anions or none in our tests, it missed measured formation enthalpies by 0.05 eV per atom and volumes by 1.5% on average. Its competing phases and elements may have used any of our builds. Put on one zero, their energies agreed within 0.13 meV per atom in nine of ten, but about one magnetic run in fifty ended in another state."}, "notes": ["A learned potential took the relaxation's first steps, and DFT finished it. No distortion of lower symmetry was looked for, except any that an order of spins or orbitals brings, so the crystal may be unstable against one.", "The values with spin–orbit coupling rest on a further run, with no atom moved. All the others leave it out. In our tests on six compounds, our DFT code and VASP differed by 0.01 eV per atom on average in the coupling's effect on the formation energy.", "The hull is built from a list of measured and predicted phases of these elements, in the same method. Most of those were relaxed by a learned potential and then loosely by DFT, which in a few left the potential's cell as it was.", "In our tests the cohesive energies of 22 transition metals missed by 0.4 eV per atom on average, and a compound carries its elements' errors in proportion.", "The states at the Fermi level are averaged over about 0.1 eV.", "A label such as Zn1 counts that element's sites, in the structure's order.", "The formation energy is relative to bcc Ba, hcp Mg, fcc Pt and hcp Zn.", "Our list of phases has no other structure of this formula, so none was compared."], "structure": {"cell": {"a": 4.371, "b": 4.393, "c": 11.732}, "sites": [["Ba", "2a", 0, 0, 0], ["Mg", "2b", 0, 0.5, 0.2401], ["Pt", "2a", 0, 0, 0.6101], ["Zn", "2a", 0, 0, 0.3859], ["Zn", "2b", 0, 0.5, 0.7404]], "relaxed_in": "r²SCAN", "before_relaxation": {"source": "a calculated one from the Alexandria database", "space_group": "Imm2", "cell": {"a": 4.456, "b": 4.495, "c": 11.619}, "sites": [["Ba", "2a", 0, 0, 0], ["Mg", "2b", 0, 0.5, 0.2408], ["Pt", "2a", 0, 0, 0.6129], ["Zn", "2a", 0, 0, 0.3872], ["Zn", "2b", 0, 0.5, 0.7409]]}}, "values": {"formation_energy_eV_per_atom": -0.475, "energy_above_hull_meV_per_atom": 75, "cohesive_energy_eV_per_atom": 2.95, "band_gap_eV": 0.0, "states_at_fermi_level_per_eV_per_atom": 0.47, "unenhanced_sommerfeld_coefficient_mJ_per_K2_per_mol_of_atoms": 1.11, "density_g_per_cm3": 7.19, "volume_Å3_per_atom": 22.53, "magnetic_order": "none", "formation_energy_with_spin_orbit_eV_per_atom": -0.458, "band_gap_with_spin_orbit_eV": 0.0, "states_at_fermi_level_with_spin_orbit_per_eV_per_atom": 0.48, "dimensions_of_bonding": 3, "is_polar": true, "nearest_neighbours_Å": {"Pt–Zn": 2.63, "Mg–Pt": 2.66, "Ba–Pt": 3.36}, "neighbours": {"Ba": "4 Pt at 3.36 Å, 8 Zn (4 at 3.38, 2 at 3.57 and 2 at 3.76 Å) and 4 Mg (2 at 3.57 and 2 at 3.75 Å)", "Mg": "2 Pt at 2.66 Å, 6 Zn (2 at 2.78 and 4 at 3.10 Å) and 4 Ba (2 at 3.57 and 2 at 3.75 Å) [distorted cuboctahedron]", "Pt": "3 Zn (1 at 2.63 and 2 at 2.68 Å), 2 Mg at 2.66 Å and 4 Ba at 3.36 Å", "Zn1": "1 Pt at 2.63 Å, 2 Zn at 2.77 Å, 2 Mg at 2.78 Å and 4 Ba at 3.38 Å", "Zn2": "2 Pt at 2.68 Å, 2 Zn at 2.77 Å, 4 Mg at 3.10 Å and 4 Ba (2 at 3.57 and 2 at 3.76 Å) [distorted cuboctahedron]"}, "lowest_mixture_of_other_formulas": [{"formula": "BaZn5", "space_group": "Cmcm", "share_of_atoms": 0.4, "formation_energy_eV_per_atom": -0.26, "structure_is_from": "the Materials Project"}, {"formula": "Mg2Pt", "space_group": "I4/mcm", "share_of_atoms": 0.2, "formation_energy_eV_per_atom": -0.739, "structure_is_from": "the Materials Project"}, {"formula": "BaMgPt", "space_group": "P4/nmm", "share_of_atoms": 0.2, "formation_energy_eV_per_atom": -0.753, "structure_is_from": "OQMD"}, {"formula": "BaPtZn", "space_group": "P6_3/mmc", "share_of_atoms": 0.2, "formation_energy_eV_per_atom": -0.738, "structure_is_from": "OQMD"}], "energy_above_that_mixture_meV_per_atom": 75}, "notes_on_the_results": {"notes": ["No lower state came from starting with parallel spins."]}, "run_times": {"relaxation_and_ground_state": ["The learned potential PET-MAD, first guess at the structure, which DFT may not use (5 atoms): 10 s on 4 vCPUs (Intel Xeon).", "Our DFT code, r²SCAN single point, 5 runs (5 atoms): from 9 s (256 k-points, light settings) to 20 s (864 k-points) on 4 vCPUs (AMD EPYC), summing to 75 s.", "Our DFT code, r²SCAN relaxation (5 atoms, 432 k-points, 6 steps): 27 s on 4 vCPUs (AMD EPYC).", "Our DFT code, r²SCAN single point with band energies (5 atoms, 392 k-points, bands at 306 k-points): 40 s on 4 vCPUs (AMD EPYC).", "Our DFT code, r²SCAN single point with density of states (5 atoms, 243 k-points, 1,944-point k-mesh for the density of states): 22 s on 4 vCPUs (AMD EPYC).", "Our DFT code, r²SCAN+SOC single point with density of states (5 atoms, 243 k-points, 1,944-point k-mesh for the density of states): 34 s on 16 vCPUs (AMD EPYC).", "Together these used 21 vCPU-minutes."]}}